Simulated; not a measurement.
{"formula": "BaSiO3", "space_group": "R-3m", "property": "elastic stiffness", "method": {"name": "r²SCAN, from the stresses under strains of about 1% with the atoms relaxed, at 0 K", "program": "dft", "known_error": "In our tests of r²SCAN on semiconductors and insulators without moments, the bulk modulus was typically 6% from the measured one (167 crystals), and the shear modulus 4%, mostly too high (57)."}, "notes": ["The constants are the independent ones, in Voigt's notation, with x along a and y in the plane of a and b.", "The first three moduli are a polycrystal's, as Hill's means of Reuss's and Voigt's bounds, and they give the sound speeds and the Debye temperature. The hydrostatic bulk modulus is a single crystal's, in the limit of zero pressure. The minimum conductivity is Cahill's estimate of what vibrations alone would carry in the same solid fully disordered, at high temperature, and isn't the crystal's.", "An elastically stable crystal can still have unstable vibrations.", "The remaining notes are on the crystal's structure and ground state.", "A real form can lie above another if it is made at high pressure or temperature. DFT can also misrank two forms, as r²SCAN puts rutile above anatase, and hcp Co above bcc.", "The gap in r²SCAN is typically 20 to 30% too narrow, by our tests."], "values": {"bulk_modulus_GPa": 149, "shear_modulus_GPa": 95.4, "young_modulus_GPa": 236, "poisson_ratio": 0.24, "elastically_stable": true, "elastic_constants_GPa": {"C11": 276, "C12": 100, "C13": 43.9, "C33": 425, "C44": 76.5, "C14": -10.1}, "density_g_per_cm3": 5.98, "hydrostatic_bulk_modulus_GPa": 148, "bulk_modulus_bounds_GPa": [148, 150], "shear_modulus_bounds_GPa": [90.1, 101], "universal_anisotropy_index": 0.6, "bulk_over_shear_modulus": 1.57, "young_moduli_along_x_y_z_GPa": [235, 235, 414], "linear_compressibilities_along_x_y_z_per_TPa": [2.45, 2.45, 1.85], "longitudinal_sound_speed_km_per_s": 6.8, "transverse_sound_speed_km_per_s": 3.99, "mean_sound_speed_km_per_s": 4.43, "debye_temperature_K": 578, "minimum_lattice_thermal_conductivity_W_per_m_K": 1.6}, "measured": ["Measured on BaSiO3 (P212121): density 4.4 g/cm³ (given as specific gravity).", "Measured on BaSiO3 (orthorhombic, P212121): density 4.399 g/cm³ (298 K)."], "structure": {"cell": {"a": 5.552, "c": 19.967}, "sites": [["Ba", "3a", 0, 0, 0], ["Ba", "6c", 0, 0, 0.2135], ["Si", "3b", 0, 0, 0.5], ["Si", "6c", 0, 0, 0.3806], ["O", "9e", 0.5, 0, 0], ["O", "18h", 0.1413, 0.8587, 0.5583]], "relaxed_in": "r²SCAN", "starting_structure": "a calculated one from the Materials Project"}, "ground_state": {"method": "r²SCAN", "program": "dft", "energy_above_hull_meV_per_atom": 256, "magnetic_order": "none"}, "notes_on_the_results": {"notes": ["The remaining notes are on the crystal's structure and ground state.", "The crystal lies 256 meV per atom above another structure of this formula, one from the Materials Project in space group C2/c."]}, "run_times": {"this_property": ["r²SCAN relaxation in a fixed cell for the elastic constants, 4 runs (15 atoms, 128 k-points): from 9 s (4 steps) to 12 s (5 steps) on 16 vCPUs (AMD EPYC), summing to 42 s."]}}